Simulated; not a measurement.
{"formula": "OsF7", "space_group": "P-1", "property": "electric field gradients and quadrupole couplings", "method": {"name": "r²SCAN+rVV10", "program": "dft", "known_error": "These runs use the DFT code's usual PAW data, as the ground state did."}, "notes": ["The gradients are for atoms at rest. Vzz is the tensor's principal value of largest size. A coupling is the size of eQVzz/h, for the isotope's tabulated quadrupole moment Q (Stone, IAEA, INDC(NDS)-0833, 2021). A site's number counts its element's sites in the structure's order.", "Spin–orbit coupling is left out, which can move the gradients at and beside Os. In our tests it moved some heavy elements' by next to nothing, and Bi's in Bi₂Se₃ by over half.", "We haven't compared a gradient at Os with measurement, so the known error doesn't cover it.", "The gradients are those of the magnetic state, whose order, uneven filling of the orbitals or slight distortion can give a site a gradient or an asymmetry that the structure's symmetry forbids. Where it makes a site's atoms differ, the largest is given. An NQR line leaves out the hyperfine field of that order, which would split it.", "The gradient at Os depends on how its open d shell is filled, which spin–orbit coupling, left out here, can change. In our tests on four salts of Fe with nearly degenerate d orbitals, the splittings were mostly 1.6 to 3 times too large.", "The remaining notes are on the crystal's structure and ground state.", "The ground state's two gaps alone don't show whether spin–orbit coupling has inverted the bands.", "Without a U, the gap in r²SCAN+rVV10 of a compound with moments on an open d shell can be several times too narrow.", "The magnetic orders were compared without spin–orbit coupling, which is strong on Os, and can change which is lowest.", "r²SCAN+rVV10 can choose the wrong magnetic order, or give one to a crystal that really has none."], "caution": "Some of these results are doubtful; see the notes after them.", "values": {"sites": {"Os": {"Vzz_1e21_V_per_m2": 30.2, "asymmetry": 0.49, "Vzz_axis": "at 88° to its shortest bond (to F)", "isotope": "189Os", "quadrupole_coupling_size_MHz": 628, "highest_NQR_line_MHz": 326}, "F1": {"Vzz_1e21_V_per_m2": 21.0, "asymmetry": 0.52}, "F2": {"Vzz_1e21_V_per_m2": 18.7, "asymmetry": 0.9}, "F3": {"Vzz_1e21_V_per_m2": 19.5, "asymmetry": 0.79}, "F4": {"Vzz_1e21_V_per_m2": 12.5, "asymmetry": 0.56}, "F5": {"Vzz_1e21_V_per_m2": 20.5, "asymmetry": 0.6}, "F6": {"Vzz_1e21_V_per_m2": 22.0, "asymmetry": 0.41}, "F7": {"Vzz_1e21_V_per_m2": -11.8, "asymmetry": 0.98}}}, "structure": {"cell": {"a": 4.98, "b": 4.989, "c": 9.329, "alpha": 84.5, "beta": 103.17, "gamma": 115.04}, "sites": [["Os", "2i", 0.2077, 0.3359, 0.2465], ["F", "2i", -0.0075, 0.4119, 0.7929], ["F", "2i", 0.01, 0.7205, 0.6085], ["F", "2i", 0.4247, 0.1827, 0.169], ["F", "2i", 0.1302, 0.9494, 0.8629], ["F", "2i", 0.3126, 0.553, 0.0785], ["F", "2i", 0.2977, 0.0706, 0.3853], ["F", "2i", 0.5461, 0.6255, 0.3524]], "relaxed_in": "r²SCAN+rVV10", "starting_structure": "a guess, made by putting other elements into another crystal's structure, and relaxing or resizing it with learned potentials"}, "ground_state": {"method": "r²SCAN+rVV10", "program": "dft", "energy_above_hull_meV_per_atom": 0, "magnetic_order": "antiferromagnetic", "kind_of_order_is_decided_in_this_method": false}, "notes_on_the_results": {"notes": ["By Löwdin's projections in the DFT code, Os's d orbitals hold 5.05 electrons, and dxy + dx²−y² − (dxz + dyz)/2 − dz² is +0.40, with z along the axis of Vzz. These counts move charge from anions to cations, so they compare only between sites with like neighbours, and to about 0.03 electron. A positive imbalance makes Vzz more positive, but uneven p orbitals, which aren't counted, often outweigh it.", "Where the asymmetry is near 1, Vzz's sign and axis say little.", "The remaining notes are on the crystal's structure and ground state.", "The crystal's relaxation moved far from the starting structure.", "The magnetic order is undecided, since the lowest states are too close to rank with confidence."]}, "run_times": {"this_property": ["r²SCAN+rVV10 single point with electric field gradients (32 atoms, 308 k-points, spin-polarised): 1.7 min on 16 vCPUs (Intel Xeon).", "r²SCAN+rVV10 single point with electric field gradients on a coarser k-mesh as a check (32 atoms, 144 k-points, spin-polarised): 2.5 min on 16 vCPUs (Intel Xeon).", "r²SCAN+rVV10 single point (32 atoms, 252 k-points, spin-polarised): 12 min on 16 vCPUs (Intel Xeon).", "Together these used 4.2 vCPU-hours."]}}